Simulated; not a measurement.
{"formula": "BiVSbO6", "space_group": "C2/c", "property": "electric field gradients and quadrupole couplings", "method": {"name": "r²SCAN+U (U = 1 eV on V)", "program": "dft", "known_error": "In our tests on 74 crystals, none a known magnet or with a U, 83 quadrupole couplings lay typically 10% from the measured ones, but small ones can be far off, and in four salts with nearly degenerate d orbitals Fe's Mössbauer splittings were mostly 1.6 to 3 times too large."}, "notes": ["The gradients are for atoms at rest. Vzz is the tensor's principal value of largest size. A coupling is the size of eQVzz/h, for the isotope's tabulated quadrupole moment Q (Stone, IAEA, INDC(NDS)-0833, 2021, and for Bi arXiv:2503.19488). A site's number counts its element's sites in the structure's order. The gradients are calculated with harder PAW data than usual, which can change the gradients at elements other than Bi by about a tenth.", "Spin–orbit coupling is left out, which can move the gradients at and beside Bi and Sb. In our tests it moved some heavy elements' by next to nothing, and Bi's in Bi₂Se₃ by over half.", "The gradients are those of the magnetic state, whose order, uneven filling of the orbitals or slight distortion can give a site a gradient or an asymmetry that the structure's symmetry forbids. Where it makes a site's atoms differ, the largest is given. An NQR line leaves out the hyperfine field of that order, which would split it.", "The remaining notes are on the crystal's structure and ground state.", "r²SCAN+U can choose the wrong magnetic order, or give one to a crystal that really has none.", "A U can give moments to a compound with one d electron that really has none, as it does the metal SrVO₃, and VO₂, whose ions really pair.", "With a U, an order of the d orbitals can distort a crystal far more than it really does."], "caution": "Some of these results are doubtful; see the notes after them.", "values": {"sites": {"Bi": {"Vzz_1e21_V_per_m2": -12.6, "asymmetry": 0.8, "Vzz_axis": "at 23° to its shortest bond (to O)", "isotope": "209Bi", "quadrupole_coupling_size_MHz": 129, "highest_NQR_line_MHz": 20.3}, "V": {"Vzz_1e21_V_per_m2": 7.21, "asymmetry": 0.06, "isotope": "51V", "quadrupole_coupling_size_MHz": 9.06, "highest_NQR_line_MHz": 1.94}, "Sb": {"Vzz_1e21_V_per_m2": -8.95, "asymmetry": 0.66, "isotope": "121Sb", "quadrupole_coupling_size_MHz": 118, "highest_NQR_line_MHz": 32.9}, "O1": {"Vzz_1e21_V_per_m2": -5.77, "asymmetry": 0.8, "isotope": "17O", "quadrupole_coupling_size_MHz": 3.57, "highest_NQR_line_MHz": 0.976}, "O2": {"Vzz_1e21_V_per_m2": -8.19, "asymmetry": 0.74, "isotope": "17O", "quadrupole_coupling_size_MHz": 5.07, "highest_NQR_line_MHz": 1.4}, "O3": {"Vzz_1e21_V_per_m2": -5.67, "asymmetry": 0.81, "isotope": "17O", "quadrupole_coupling_size_MHz": 3.51, "highest_NQR_line_MHz": 0.958}}}, "structure": {"cell": {"a": 5.138, "b": 9.124, "c": 9.908, "beta": 91}, "sites": [["Bi", "4a", 0, 0, 0], ["V", "4e", 0, 0.3384, 0.25], ["Sb", "4e", 0, 0.664, 0.25], ["O", "8f", 0.1268, 0.496, 0.1409], ["O", "8f", 0.1817, 0.1845, 0.1403], ["O", "8f", 0.1931, 0.1852, 0.6437]], "relaxed_in": "r²SCAN+U (U = 1 eV on V)", "starting_structure": "a calculated one from the Alexandria database"}, "ground_state": {"method": "r²SCAN+U", "program": "dft", "energy_above_hull_meV_per_atom": 49, "magnetic_order": "ferromagnetic", "kind_of_order_is_decided_in_this_method": false}, "notes_on_the_results": {"notes": ["By Löwdin's projections, Bi's p orbital along the axis of Vzz holds 0.50 electrons, and the two across it 0.47 each on average. These counts move charge from anions to cations, so they compare only between sites with like neighbours, and to about 0.03 electron. In our tests an imbalance of under 0.2 electron followed the gradient poorly.", "Where the asymmetry is near 1, Vzz's sign and axis say little.", "The remaining notes are on the crystal's structure and ground state.", "The crystal's relaxation began in space group P-31c with 18 atoms in the primitive cell, and didn't keep that symmetry.", "The magnetic order is undecided, since the lowest states are too close to rank with confidence.", "The electrons with a U may settle in several states, and this is the lowest that a search found in this cell."]}, "run_times": {"this_property": ["r²SCAN+U single point with electric field gradients (36 atoms, 90 k-points, spin-polarised, 800 eV cutoff): 3.6 min on 16 vCPUs (AMD EPYC).", "r²SCAN+U single point (36 atoms, 90 k-points, spin-polarised): 99 s on 16 vCPUs (AMD EPYC).", "Together these used 83 vCPU-minutes."]}}